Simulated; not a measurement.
{"formula": "LaMnCoP2", "space_group": "I-4m2", "property": "relaxed structure and formation energy", "method": {"name": "r²SCAN", "program": "dft", "known_error": "On magnetic metals in our tests, it missed measured formation enthalpies by 0.08 eV per atom and volumes by 2% on average. Its competing phases and elements may have used any of our builds. Put on one zero, their energies agreed within 0.13 meV per atom in nine of ten, but about one magnetic run in fifty ended in another state."}, "notes": ["A learned potential took the relaxation's first steps, and DFT finished it. No distortion of lower symmetry was looked for, except any that an order of spins or orbitals brings, so the crystal may be unstable against one.", "The hull is built from a list of measured and predicted phases of these elements, in the same method. Most of those were relaxed by a learned potential and then loosely by DFT, which in a few left the potential's cell as it was.", "In our tests the cohesive energies of 22 transition metals missed by 0.4 eV per atom on average, and a compound carries its elements' errors in proportion.", "The states at the Fermi level are averaged over about 0.1 eV.", "Our list of phases has no other structure of this formula, so none was compared.", "r²SCAN puts the magnetic metals Cr, Fe and Co too low in energy beside many of their compounds, so one that has been made can seem unstable, most of all where that element is among its competing phases. In our tests, the formation energies of CoSb, Co₂P, Zr₂Co, HfCo₂, FeGe, FeSi and Cr₃Si lay about 0.1 to 0.2 eV per atom above measured ones, but those of Pt's alloys with Cr or Fe (CrPt₃, FePt, FePt₃ and Fe₃Pt) lay about as far below.", "r²SCAN can give a metal moments that are too large, or that the real one lacks, and can choose the wrong order."], "caution": "Some of these results are doubtful; see the notes after them.", "values": {"formation_energy_eV_per_atom": -0.981, "energy_above_hull_meV_per_atom": 133, "cohesive_energy_eV_per_atom": 4.71, "band_gap_eV": 0.0, "states_at_fermi_level_per_eV_per_atom": 0.54, "unenhanced_sommerfeld_coefficient_mJ_per_K2_per_mol_of_atoms": 1.28, "density_g_per_cm3": 6.16, "volume_Å3_per_atom": 16.95, "magnetic_order": "antiferromagnetic", "kind_of_order_is_decided_in_this_method": true, "net_moment_μB_per_formula_unit": 0.0, "dimensions_of_bonding": 3, "is_polar": false, "nearest_neighbours_Å": {"Co–P": 2.29, "Mn–P": 2.29, "La–P": 3.16}, "neighbours": {"La": "8 P at 3.16 Å, 4 Mn at 3.47 Å, 4 Co at 3.47 Å and 4 La at 3.83 Å [LaP₈ cube]", "Mn": "4 P at 2.29 Å, 4 Co at 2.71 Å and 4 La at 3.47 Å [MnP₄ tetrahedron]", "Co": "4 P at 2.29 Å, 4 Mn at 2.71 Å and 4 La at 3.47 Å [CoP₄ tetrahedron]", "P": "2 Mn at 2.29 Å, 2 Co at 2.29 Å and 4 La at 3.16 Å"}, "shortest_distances_of_other_pairs_Å": {"Mn–Mn": 3.83, "Co–Co": 3.83}, "lowest_mixture_of_other_formulas": [{"formula": "MnCoP", "space_group": "Pnma", "share_of_atoms": 0.6, "formation_energy_eV_per_atom": -0.642, "structure_is_from": "the Materials Project"}, {"formula": "LaP", "space_group": "Fm-3m", "share_of_atoms": 0.4, "formation_energy_eV_per_atom": -1.823, "structure_is_from": "the Materials Project"}], "energy_above_that_mixture_meV_per_atom": 133}, "structure": {"cell": {"a": 3.826, "c": 11.583}, "sites": [["La", "2a", 0, 0, 0], ["Mn", "2c", 0, 0.5, 0.25], ["Co", "2d", 0, 0.5, 0.75], ["P", "4e", 0, 0, 0.3588]], "relaxed_in": "r²SCAN", "before_relaxation": {"source": "a calculated one from the Open Quantum Materials Database", "space_group": "I-4m2", "cell": {"a": 3.829, "c": 10.878}, "sites": [["La", "2a", 0, 0, 0], ["Mn", "2c", 0, 0.5, 0.25], ["Co", "2d", 0, 0.5, 0.75], ["P", "4e", 0, 0, 0.3523]]}}, "notes_on_the_results": {"notes": ["Through its 8 P, La shares faces with 4 La, edges with 4 La, 4 Mn and 4 Co, and corners with 8 Mn and 8 Co. Through its 4 P, Mn shares edges with 4 La and 4 Co, and corners with 8 La and 4 Mn (Mn–P–Mn 113°). Through its 4 P, Co shares edges with 4 La and 4 Mn, and corners with 8 La and 4 Co (Co–P–Co 113°).", "The formation energy is relative to double hcp La, antiferromagnetic δ-Mn (lower in r²SCAN than its usual form), ferromagnetic fcc Co (lower in r²SCAN than its usual form) and black P (measured enthalpies usually start from red P or else from white P, which lies higher).", "In its magnetic order, a distortion strains the crystal by up to 0.6%, which is averaged out in the structure that is given."]}, "run_times": {"relaxation_and_ground_state": ["The learned potential PET-OMat, first guess at the structure, which DFT may not use (5 atoms): 12 s on 4 vCPUs (AMD EPYC).", "r²SCAN single point (5 atoms, 147 k-points, spin-polarised): 60 s on 4 vCPUs (AMD EPYC).", "r²SCAN relaxation, 3 runs (5 atoms, 512 k-points): from 16 s (7 steps) to 42 s (spin-polarised, 9 steps) on 4 vCPUs (AMD EPYC), summing to 75 s.", "r²SCAN relaxation (10 atoms, 256 k-points, spin-polarised, 6 steps): 21 s on 16 vCPUs (AMD EPYC).", "r²SCAN single point, 9 runs: from 8 s (5 atoms, 512 k-points, light settings) to 29 s (10 atoms, 256 k-points, spin-polarised, light settings) on 4 vCPUs (AMD EPYC), summing to 2.7 min.", "r²SCAN single point, 4 runs (spin-polarised): from 15 s (10 atoms, 288 k-points, light settings) to 20 s (10 atoms, 640 k-points) on 16 vCPUs, summing to 73 s.", "r²SCAN single point with band energies (10 atoms, 640 k-points, bands at 207 k-points, spin-polarised): 35 s on 16 vCPUs (AMD EPYC).", "Together these used 55 vCPU-minutes."]}}